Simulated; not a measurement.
{"formula": "Ti4Mn3Cu", "space_group": "Pmmm", "property": "Bader charges", "method": {"name": "r²SCAN, with Bader's analysis of the density", "program": "our DFT code", "known_error": "In our tests on over 100 crystals, our DFT code's and VASP's mean charges of an element differed by 0.01 e in the median, and by about 0.3 e at most, in perchlorates, where our DFT code's match a calculation with all the electrons."}, "notes": ["Sites are numbered by element in the order of the structure's list, and are given only where an element's atoms differ by 0.05 e or more.", "A Bader charge is not an oxidation state: in a salt it's usually smaller, and in an alloy it also counts how the atoms share the space.", "Our own script averages the atoms' charges, and gives any maximum of the density on a bond between two like atoms of a non-metal or metalloid to those atoms.", "Electrons between the atoms, as in an electride, count as an atom's unless the density has a maximum there.", "The remaining notes are on the crystal's structure and ground state.", "r²SCAN can give a metal moments that are too large, or that the real one lacks, and can choose the wrong order."], "values": {"mean_charges_e": {"Ti": 1.08, "Mn": -1.02, "Cu": -1.24}, "charges_of_unlike_sites_e": {"Ti1": 1.03, "Ti2": 1.12, "Ti3": 1.08, "Mn1": -0.96, "Mn2": -1.05}, "mean_basin_volumes_Å3": {"Ti": 11.2, "Mn": 17.8, "Cu": 17.6}}, "structure": {"cell": {"a": 3.038, "b": 4.372, "c": 8.729}, "sites": [["Ti", "1a", 0, 0, 0], ["Ti", "1c", 0, 0, 0.5], ["Ti", "2r", 0, 0.5, 0.2523], ["Mn", "1f", 0.5, 0.5, 0], ["Mn", "2s", 0.5, 0, 0.243], ["Cu", "1h", 0.5, 0.5, 0.5]], "relaxed_in": "r²SCAN", "starting_structure": "a calculated one from the Alexandria database"}, "ground_state": {"method": "r²SCAN", "program": "our DFT code", "energy_above_hull_meV_per_atom": 27, "magnetic_order": "ferrimagnetic"}, "notes_on_the_results": {"notes": ["The remaining notes are on the crystal's structure and ground state.", "Another structure of this formula, one built by analogy with a form of Ti₄Re₃Cu, in space group P4/mmm, lies 18 meV per atom below the crystal."]}, "run_times": {"this_property": ["Our DFT code, r²SCAN single point with Bader charges (8 atoms, 704 k-points, spin-polarised): 46 s on 16 vCPUs (Intel Xeon)."]}}